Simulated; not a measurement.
{"formula": "Ba2Ag(PO4)2", "space_group": "C2/m", "property": "band gap and magnetic moments under pressure", "method": {"name": "r²SCAN, from cells of slightly less and more volume with the shape and atoms relaxed, at 0 K", "program": "dft", "known_error": "In our tests of r²SCAN on nine mostly stiff crystals without moments, the gap's dE/d ln V was on average 1.0 eV from the measured one and its dE/dP 7 meV per GPa, though a soft crystal's error per GPa can be many times that, and those tests say nothing of a magnet's slopes."}, "notes": ["The remaining notes are on the crystal's structure and ground state.", "r²SCAN can choose the wrong magnetic order, or give one to a crystal that really has none."], "caution": "Some of these results are doubtful; see the notes after them.", "structure": {"cell": {"a": 12.289, "b": 5.302, "c": 6.878, "beta": 104.54}, "sites": [["Ag", "2a", 0, 0, 0], ["Ba", "4i", 0.3281, 0, 0.2878], ["P", "4i", 0.3589, 0, 0.7936], ["O", "4i", 0.242, 0, 0.6457], ["O", "4i", 0.4514, 0, 0.6829], ["O", "8j", 0.1348, 0.2649, 0.067]], "relaxed_in": "r²SCAN", "starting_structure": "a calculated one, made by putting other elements into a structure from the Materials Project or the Crystallography Open Database and relaxing it with the learned potential PET-OMat"}, "values": {"gap_slope_with_pressure_meV_per_GPa": 7.0, "gap_slope_with_log_volume_eV": -0.43, "least_direct_gap_slope_with_log_volume_eV": -0.63, "log_moment_slope_with_log_volume": 0.08, "hydrostatic_bulk_modulus_GPa": 61.8}, "ground_state": {"method": "r²SCAN", "program": "dft", "energy_above_hull_meV_per_atom": 0, "band_gap_eV": 0.82, "magnetic_order": "antiferromagnetic"}, "notes_on_the_results": {"notes": ["With 2% less and more volume (steps of 0.02 in ln V), and the shape and atoms relaxed, in the same magnetic order, the pressure changes by +1.30 and −1.17 GPa, which is a bulk modulus of 61.8 GPa. Each 1% of volume changes a by 0.30%, b by 0.27% and c by 0.40%, and the angles too.", "The r²SCAN gap changes by +8 meV when squeezed and by −9 meV when stretched, so dE/d ln V is −0.43 eV and dE/dP is 7.0 meV per GPa.", "The least direct gap changes by +12 meV when squeezed and by −13 meV when stretched, so its dE/d ln V is −0.63 eV and its dE/dP is 10.2 meV per GPa.", "The integral of the spin density's size, which is 0.08 μB per atom, changes by −0.16% when squeezed and by +0.16% when stretched, so d ln m/d ln V is 0.08.", "A slope of under 1 eV in the volume is within the method's error, so even its sign is unsure.", "The remaining notes are on the crystal's structure and ground state.", "Without a U, the gap in r²SCAN of a compound with moments on an open d shell can be several times too narrow."]}, "run_times": {"this_property": ["r²SCAN relaxation in a fixed cell, 9 runs (26 atoms, 108 k-points, spin-polarised): from 43 s (1 step) to 97 s (5 steps) on 16 vCPUs (AMD EPYC), summing to 11 min.", "r²SCAN single point with band energies, 3 runs (26 atoms, 108 k-points, bands at 76 k-points, spin-polarised): 58 s to 1.8 min each on 16 vCPUs (AMD EPYC), summing to 3.8 min.", "Together these used 4.0 vCPU-hours."]}}